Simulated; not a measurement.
{"material": "amorphous SiO₂/largely crystalline HfO₂ with an oxide layer of 75% Dy and 25% Nb", "family": "dipole layers between amorphous silica and largely crystalline hafnia", "design": {"dopant": "Dy", "codopant": "Nb", "share": 25}, "added_cations_1e14_per_cm2": {"Dy": 5.44, "Nb": 1.81}, "method": "Learned potentials made this structure. NEP89 quenched the two films, and PET-MAD relaxed them, and then, with every mass set to 25 u, melted the middle of the stack at 5000 K, held it at 3200 K for 4.5 ps, cooled it to 1400 K in 9 ps and then to 100 K, and relaxed it. r²SCAN in our DFT code at 500 eV (PAW, Γ point, dipole correction) then relaxed it for up to 12 steps, towards 0.12 eV/Å. Atoms tagged 0 stayed where the potentials put them, and those tagged 2 moved as one body. The undoped stacks' and crystalline oxides' values were calculated beforehand in our DFT code, with the same PAW files. A threshold shift is the vacuum step of a blank, which is the same stack with a layer of HfO₂, less this stack's. The learned potential is poor for open 4f shells, so it melted Y in place of Dy, and only the DFT relaxation tells the two apart. There Dy is trivalent, with its 4f electrons held in the core, so their levels are left out of the gap.", "check_against_measurements": "This method missed its check: for six elements, differences between mean shifts were 0.32 V off, where 0.25 was allowed and predicting no change gives 0.44. That supports a large change's direction, and not its size. The other quantities are unchecked. Measured with Dy alone, in other stacks: about −0.25 V from a 1 nm cap, of which an unknown share reached the interface (Van Elshocht et al., Journal of Vacuum Science and Technology B 27, 209, 2009). No measured shift was compared for Nb.", "limits": "There is no silicon channel, gate metal or fixed charge, and the layer was put at the interface by hand. The potentials have no explicit long-range electrostatics. PET-MAD's energies favour large dipoles more than r²SCAN's do, so it probably exaggerates differences between layers. The slab's free faces can set its gap. The melt's height is fixed by an assumed volume for each oxide, which the added thickness mostly repeats.", "note": "This is one small glass. Its step scatters from glass to glass by 0.6 to 1.2 V, depending on the layer, so only the mean of many is a prediction. A state's shares are as our DFT code divides it among the atoms, and another division would give other shares.", "caution": "Some of these results are doubtful; see the notes after them.", "zero_of_the_shifts": "The blank only adds HfO₂ to HfO₂, which should shift nothing, yet its vacuum step lies 0.26 ± 0.05 V from that of the stack with no layer, for an unknown cause. So the zero of these shifts is unsure by about that much, and those from the blank were mostly more negative than the measured ones.", "threshold_shift_of_all_cells_V": {"mean": -0.32, "standard_error": 0.066, "cells": 128, "mean_from_the_stack_with_no_layer": -0.056}, "r2SCAN": {"vacuum_step_hafnia_less_silica_eV": -0.96, "slab_gap_eV": 3.001, "highest_filled_state_shares": {"O": 0.91, "Si": 0.0, "Hf": 0.01, "Dy": 0.08, "Nb": 0.0}, "lowest_empty_state_shares": {"O": 0.32, "Si": 0.03, "Hf": 0.0, "Dy": 0.01, "Nb": 0.64}, "threshold_shift_V": -0.565, "largest_force_left_eV_per_angstrom": 0.097, "dopants": {"Dy": {"effective_coordination_number": 5.25, "oxygen_bond_angstrom": 2.257, "share_of_its_oxygens_on_Si": 0.43, "share_of_its_oxygens_on_Hf": 0.64}, "Nb": {"effective_coordination_number": 4.6, "oxygen_bond_angstrom": 1.899, "share_of_its_oxygens_on_Si": 0.4, "share_of_its_oxygens_on_Hf": 0.4}}, "Si_O_Si_bridges": 39, "oxygens_on_one_Si": 18, "O_O_bonds": 0}, "structure_from_the_learned_potentials": {"cell_angstrom": [10.5, 10.5, 29.0], "elements": "O Si Si O O O Si O O O O Si O Si Si O Si Si O O O Si Si O O O O O O O O O Si O O O Si Si O O O Si O O O O Si O Si O Si O O O O Si O O Si Si O O Si Si O O Si O Si O O O Hf O O Hf O O Hf O O O Hf Hf Hf O O Hf O O Hf O O Hf O O O Hf O O O O O O Hf Hf O O O O O O O O O O O Hf Hf O O O O O O Hf Hf O O Hf O O Hf Hf Hf O O O O Hf O Hf Hf Hf O O O O Dy Nb O Dy O Dy Dy Dy O O O Nb Dy O O O O O", "tags": "1101111001111010111110111011011110010100000000110000011001111100100100001221221122211221221112221111111221112112122212211121221222112222211112211111111111111111111111", "positions_angstrom": [[1.489, 2.695, 9.724], [1.626, 7.98, 9.382], [0.545, 3.571, 8.767], [9.018, 0.783, 12.655], [10.44, 4.671, 9.824], [8.107, 3.114, 11.992], [4.84, 1.4, 11.764], [4.433, 6.752, 5.18], [5.133, 9.379, 5.676], [9.859, 9.729, 10.73], [4.84, 5.479, 9.434], [9.896, 6.07, 10.436], [0.409, 9.676, 13.375], [8.955, 9.348, 6.816], [6.923, 8.567, 17.99], [5.259, 4.156, 5.236], [3.274, 3.501, 14.984], [9.6, 9.724, 12.381], [2.075, 4.456, 15.525], [5.691, 1.197, 10.389], [6.408, 4.98, 12.445], [8.358, 6.497, 8.07], [3.833, 9.178, 11.03], [5.573, 1.939, 13.037], [4.632, 4.402, 14.781], [4.256, 7.725, 7.617], [8.725, 6.733, 9.572], [8.976, 5.552, 11.691], [6.817, 6.023, 7.994], [6.767, 7.618, 16.707], [2.47, 4.939, 11.679], [8.508, 8.656, 12.765], [5.912, 10.455, 9.376], [9.848, 2.943, 7.792], [9.446, 10.3, 8.03], [4.095, 7.983, 12.045], [4.066, 5.213, 5.614], [9.289, 2.047, 11.684], [5.896, 3.523, 7.646], [5.955, 1.586, 5.721], [10.474, 4.151, 5.503], [6.244, 3.152, 6.1], [1.408, 8.662, 7.853], [2.59, 8.597, 5.613], [10.284, 9.016, 5.891], [8.441, 7.936, 7.39], [7.626, 4.61, 11.471], [9.215, 1.593, 10.12], [6.064, 0.06, 6.334], [7.864, 3.404, 5.914], [1.165, 8.214, 6.32], [2.559, 4.74, 5.166], [1.379, 4.453, 7.669], [7.469, 10.084, 9.535], [3.944, 0.008, 12.016], [1.242, 4.994, 6.118], [0.971, 6.608, 6.149], [2.548, 6.653, 9.212], [3.108, 0.877, 16.8], [9.023, 0.04, 9.585], [5.009, 9.235, 9.927], [7.132, 4.329, 9.933], [9.262, 3.897, 6.578], [3.867, 6.323, 8.407], [2.399, 9.098, 10.264], [5.434, 0.229, 7.834], [4.122, 8.143, 6.019], [0.496, 7.269, 10.358], [6.134, 4.733, 8.707], [9.126, 5.378, 7.22], [7.634, 10.082, 6.177], [3.843, 5.244, 7.213], [1.868, 10.362, 19.72], [5.364, 7.42, 22.017], [5.362, 10.144, 21.824], [9.013, 10.104, 19.718], [8.863, 7.42, 22.016], [7.115, 4.934, 23.778], [1.978, 6.514, 15.798], [10.345, 6.218, 15.627], [8.866, 10.143, 21.824], [0.113, 2.493, 23.828], [8.863, 3.641, 23.405], [8.938, 4.72, 19.678], [7.201, 1.722, 17.871], [3.612, 4.934, 23.779], [8.861, 2.169, 22.016], [1.893, 4.878, 19.711], [3.612, 7.742, 23.831], [7.113, 2.492, 23.834], [0.387, 9.74, 15.394], [0.102, 0.982, 20.139], [9.163, 9.039, 15.85], [8.865, 8.89, 23.407], [0.114, 7.742, 23.83], [0.114, 10.185, 23.781], [3.412, 2.313, 16.066], [10.468, 2.096, 18.024], [6.69, 10.156, 17.776], [3.654, 6.175, 20.212], [7.118, 5.463, 20.119], [9.076, 0.646, 18.031], [8.934, 5.637, 17.869], [0.112, 4.935, 23.779], [1.864, 3.64, 23.405], [5.552, 6.085, 16.022], [5.922, 2.743, 18.976], [8.602, 2.978, 18.722], [7.113, 10.183, 23.781], [1.201, 8.262, 16.515], [7.095, 0.514, 20.123], [8.865, 4.894, 21.821], [8.324, 8.374, 18.806], [1.864, 10.143, 21.824], [5.364, 4.894, 21.822], [5.364, 2.169, 22.018], [3.597, 0.862, 20.261], [5.364, 3.641, 23.406], [7.113, 6.305, 22.305], [3.401, 3.683, 19.597], [7.277, 5.232, 15.51], [0.306, 9.05, 19.414], [1.864, 2.168, 22.016], [2.727, 6.907, 14.083], [3.614, 2.493, 23.831], [3.613, 1.054, 22.307], [5.258, 4.428, 19.671], [7.114, 7.742, 23.832], [1.862, 4.894, 21.822], [1.864, 8.89, 23.406], [0.013, 6.087, 20.124], [1.97, 6.224, 18.104], [0.112, 6.304, 22.304], [5.364, 8.89, 23.407], [0.112, 1.054, 22.306], [1.863, 7.42, 22.014], [3.613, 10.184, 23.782], [10.321, 3.576, 16.658], [3.84, 7.282, 16.468], [3.822, 7.24, 18.528], [0.191, 1.153, 15.926], [7.112, 1.054, 22.307], [3.613, 6.305, 22.304], [5.138, 10.327, 19.46], [2.68, 10.333, 15.623], [3.754, 2.513, 11.246], [0.443, 3.606, 19.324], [2.539, 2.912, 13.612], [0.437, 2.781, 14.605], [2.09, 3.222, 11.54], [1.848, 1.022, 17.953], [7.396, 8.527, 14.595], [5.648, 8.292, 19.011], [10.306, 7.419, 18.064], [6.84, 3.262, 14.164], [4.028, 9.006, 14.271], [5.499, 7.103, 14.299], [5.094, 5.584, 17.992], [7.15, 2.483, 16.134], [9.117, 4.919, 16.024], [4.33, 5.976, 12.739], [5.828, 9.842, 14.564], [3.256, 8.995, 19.284], [0.241, 2.661, 12.198], [4.364, 0.486, 17.707], [9.098, 3.834, 14.409]]}, "structure_after_r2SCAN": {"cell_angstrom": [10.5, 10.5, 29.0], "elements": "O Si Si O O O Si O O O O Si O Si Si O Si Si O O O Si Si O O O O O O O O O Si O O O Si Si O O O Si O O O O Si O Si O Si O O O O Si O O Si Si O O Si Si O O Si O Si O O O Hf O O Hf O O Hf O O O Hf Hf Hf O O Hf O O Hf O O Hf O O O Hf O O O O O O Hf Hf O O O O O O O O O O O Hf Hf O O O O O O Hf Hf O O Hf O O Hf Hf Hf O O O O Hf O Hf Hf Hf O O O O Dy Nb O Dy O Dy Dy Dy O O O Nb Dy O O O O O", "tags": "1101111001111010111110111011011110010100000000110000011001111100100100001221221122211221221112221111111221112112122212211121221222112222211112211111111111111111111111", "positions_angstrom": [[1.422, 2.582, 9.661], [1.577, 7.936, 9.371], [0.545, 3.571, 8.767], [8.872, 0.669, 12.618], [10.433, 4.631, 9.842], [7.991, 3.005, 11.931], [4.72, 1.25, 11.706], [4.433, 6.752, 5.18], [5.133, 9.379, 5.676], [9.738, 9.616, 10.706], [4.839, 5.483, 9.44], [9.862, 6.012, 10.458], [0.202, 9.464, 13.31], [8.955, 9.348, 6.816], [6.616, 8.127, 17.889], [5.259, 4.156, 5.236], [3.09, 3.182, 14.83], [9.396, 9.59, 12.332], [1.851, 4.152, 15.252], [5.685, 1.047, 10.414], [6.318, 4.858, 12.391], [8.358, 6.497, 8.07], [3.765, 9.06, 10.99], [5.38, 1.737, 13.028], [4.442, 4.086, 14.648], [4.256, 7.725, 7.617], [8.717, 6.697, 9.578], [8.92, 5.466, 11.691], [6.817, 6.023, 7.994], [6.541, 7.208, 16.584], [2.346, 4.723, 11.672], [8.264, 8.559, 12.69], [5.867, 10.342, 9.358], [9.848, 2.943, 7.792], [9.446, 10.3, 8.03], [4.008, 7.838, 11.975], [4.066, 5.213, 5.614], [9.16, 1.926, 11.64], [5.896, 3.523, 7.646], [5.955, 1.586, 5.721], [10.474, 4.151, 5.503], [6.244, 3.152, 6.1], [1.408, 8.662, 7.853], [2.59, 8.597, 5.613], [10.284, 9.016, 5.891], [8.441, 7.936, 7.39], [7.57, 4.528, 11.455], [9.07, 1.492, 10.081], [6.064, 0.06, 6.334], [7.864, 3.404, 5.914], [1.165, 8.214, 6.32], [2.559, 4.74, 5.166], [1.379, 4.453, 7.669], [7.412, 9.918, 9.46], [3.831, -0.123, 11.961], [1.242, 4.994, 6.118], [0.971, 6.608, 6.149], [2.534, 6.632, 9.197], [2.846, 0.594, 16.704], [8.938, -0.053, 9.558], [4.934, 9.129, 9.877], [7.14, 4.298, 9.897], [9.262, 3.897, 6.578], [3.867, 6.323, 8.407], [2.32, 9.056, 10.259], [5.434, 0.229, 7.834], [4.122, 8.143, 6.019], [0.476, 7.2, 10.363], [6.134, 4.733, 8.707], [9.126, 5.378, 7.22], [7.634, 10.082, 6.177], [3.843, 5.244, 7.213], [1.527, 9.958, 19.545], [5.002, 6.961, 21.834], [5.001, 9.684, 21.64], [8.666, 9.696, 19.54], [8.501, 6.96, 21.832], [6.753, 4.474, 23.595], [1.748, 6.199, 15.583], [10.112, 5.899, 15.482], [8.504, 9.684, 21.641], [-0.249, 2.034, 23.645], [8.501, 3.181, 23.222], [8.598, 4.326, 19.496], [6.846, 1.298, 17.668], [3.25, 4.475, 23.596], [8.5, 1.71, 21.832], [1.535, 4.476, 19.517], [3.251, 7.283, 23.647], [6.751, 2.033, 23.651], [0.169, 9.419, 15.316], [-0.246, 0.566, 19.959], [8.982, 8.627, 15.805], [8.503, 8.43, 23.224], [-0.248, 7.283, 23.647], [-0.248, 9.725, 23.598], [3.105, 2.052, 15.989], [10.118, 1.71, 17.888], [6.384, 9.704, 17.64], [3.284, 5.774, 20.031], [6.771, 5.063, 19.938], [8.719, 0.26, 17.876], [8.664, 5.279, 17.71], [-0.25, 4.475, 23.596], [1.502, 3.18, 23.222], [5.326, 5.711, 15.896], [5.627, 2.397, 18.776], [8.264, 2.619, 18.448], [6.751, 9.723, 23.598], [1.016, 7.924, 16.359], [6.743, 0.109, 19.961], [8.503, 4.434, 21.638], [8.009, 7.936, 18.707], [1.502, 9.683, 21.641], [5.002, 4.435, 21.639], [5.002, 1.71, 21.835], [3.257, 0.43, 20.089], [5.002, 3.181, 23.222], [6.751, 5.846, 22.122], [3.044, 3.295, 19.345], [7.06, 4.82, 15.452], [-0.026, 8.667, 19.206], [1.502, 1.709, 21.833], [2.534, 6.661, 13.903], [3.252, 2.034, 23.648], [3.251, 0.594, 22.124], [4.906, 4.028, 19.483], [6.752, 7.282, 23.649], [1.501, 4.434, 21.639], [1.502, 8.43, 23.223], [-0.328, 5.686, 19.944], [1.646, 5.825, 17.893], [-0.249, 5.845, 22.121], [5.002, 8.431, 23.224], [-0.25, 0.595, 22.122], [1.501, 6.961, 21.831], [3.251, 9.724, 23.599], [10.178, 3.26, 16.556], [3.599, 6.915, 16.294], [3.474, 6.834, 18.35], [-0.121, 0.814, 15.841], [6.751, 0.595, 22.124], [3.251, 5.846, 22.121], [4.807, 9.896, 19.306], [2.432, 10.058, 15.516], [3.689, 2.376, 11.122], [0.071, 3.193, 19.227], [2.412, 2.506, 13.477], [0.292, 2.424, 14.525], [1.994, 3.009, 11.493], [1.567, 0.67, 17.821], [7.182, 8.223, 14.525], [5.314, 7.854, 18.865], [10.017, 7.063, 17.84], [6.708, 3.004, 14.05], [3.828, 8.703, 14.244], [5.308, 6.814, 14.214], [4.776, 5.203, 17.816], [6.898, 2.017, 15.926], [8.935, 4.564, 15.907], [4.212, 5.793, 12.588], [5.634, 9.544, 14.536], [2.926, 8.624, 19.025], [0.119, 2.498, 12.124], [4.141, 0.212, 17.564], [8.943, 3.464, 14.318]]}, "notes_on_the_results": {"known_limit": "Where our DFT code holds a lanthanide's 4f shell in the core, it uses pslibrary's PAW files with an added f projector. That projector was set by agreement with VASP, so a repeat in VASP isn't wholly independent. "}, "run_times": ["melt and quench of 2 cells with the learned potential PET-MAD, 64 runs (166 atoms): 2,020 to 5,031 s each on 4 vCPUs (AMD EPYC, Intel Xeon).", "r²SCAN relaxation in our DFT code, 128 runs (166 atoms): 117 to 952 s each on 16 vCPUs (AMD EPYC, Intel Xeon).", "HSE06 single point in our DFT code, 4 runs (166 atoms): 514 to 1,185 s each on 16 vCPUs (AMD EPYC, Intel Xeon)."]}